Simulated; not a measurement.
{"formula": "CdSiAs2", "space_group": "I-42d", "property": "surface energy and band edges", "of": {"face": "(1 0 1)", "terminations": ["half a plane of As, with Cd at 0.65 Å beneath it as cut", "half a plane of As, with Cd at 0.65 Å beneath it as cut"]}, "method": {"name": "r²SCAN on a slab, with HSE06 for the band edges that are marked so", "program": "dft", "known_error": "In our tests on ten faces, ionisation energies were on average 0.4 eV off in HSE06 and 0.8 in r²SCAN, and up to 1.1 and 1.7 too low (MgO), and seven faces' affinities 0.3 and 0.4 eV off on average, and up to 0.9 and 1.2; the surface energy is untested."}, "notes": ["The band edges are the crystal's own, and leave out the face's states in the gap, which either side may hold.", "The cut leaves half of one plane on each side, and a face that ends in a whole plane can have very different values.", "The cut breaks 8.2 Cd–As (2.65 Å) and 2.7 Si–As (2.37 Å) bonds per nm², for the two new faces together.", "The slab's two sides end in the same planes, but their atoms may lie differently, so its energy and stress are their means, and any pair of numbers has one for each.", "The slab is bare and stoichiometric. A learned potential (PET-OMat) chose its cut and starting positions, from which r²SCAN relaxed it, with its middle held. A reconstruction may have been missed."], "caution": "Some of these results are doubtful; see the notes after them.", "values": {"mean_surface_energy_J_per_m2": 0.74, "ionisation_energy_eV": [4.74, 4.72], "electron_affinity_eV": [3.65, 3.63], "ionisation_energy_hse06_eV": [4.88, 4.86], "electron_affinity_hse06_eV": [3.45, 3.43], "empty_surface_states_below_conduction_bottom_eV": 0.31, "mean_tensile_surface_stress_averaged_over_directions_N_per_m": 2.0, "outer_atoms_move_out_from_slab_middle_A": [{"As": -0.37}, {"As": -0.31}]}, "measured": ["Measured on CdSiAs2 (chalcopyrite, I-42d): electron affinity 3.85 eV."], "structure": {"cell": {"a": 5.918, "c": 10.934}, "sites": [["Cd", "4a", 0, 0, 0], ["Si", "4b", 0, 0, 0.5], ["As", "8d", 0.2905, 0.25, 0.125]], "relaxed_in": "r²SCAN", "starting_structure": "a calculated one from the Materials Project", "slab": {"atoms": 64, "thickness_A": 20.8, "surface_cell": {"a": 6.88, "b": 10.84, "gamma": 99.5}}}, "ground_state": {"method": "r²SCAN", "program": "dft", "energy_above_hull_meV_per_atom": 0, "magnetic_order": "none"}, "notes_on_the_results": {"notes": ["Relaxing forms new As–As bonds of 2.55 Å.", "It moves Cd atoms by up to 2.1 Å, so the values are of a face that has rearranged, and may no longer end as it was cut.", "Another cut of this face, which the learned potential puts about as low or lower, wasn't calculated to the end or failed a check.", "The remaining notes are on the crystal's structure and ground state.", "At its size, the gap in r²SCAN is typically 20 to 40% too narrow, by our tests, and can be under half the real one."]}, "run_times": {"this_property": ["The learned potential PET-OMat, first guess at the structure, which DFT may not use (8 atoms): 9 s on 4 vCPUs (AMD EPYC).", "The learned potential PET-OMat, screening and relaxations of candidate slabs, 3 runs (at most 128 atoms): from 53 s (1 face) to 3.3 min (13 faces) on 16 vCPUs (Intel Xeon), summing to 5.1 min.", "r²SCAN relaxation in a fixed cell, 8 runs (cell with vacuum): from 41 s (24 atoms, 9 k-points, 3 steps) to 19 min (64 atoms, 12 k-points, 7 steps) on 16 vCPUs (AMD EPYC), summing to 52 min.", "r²SCAN single point, 9 runs: from 9 s (8 atoms, 54 k-points) to 3.5 min (8 atoms, 1,040 k-points) on 4 vCPUs (Intel Xeon), summing to 8.4 min.", "r²SCAN single point, 18 runs: from 34 s (32 atoms, 12 k-points, cell with vacuum) to 17 min (64 atoms, 49 k-points, cell with vacuum) on 16 vCPUs, summing to 48 min.", "r²SCAN single point with band energies, 4 runs (cell with vacuum): from 86 s (40 atoms, 9 k-points, bands at 20 k-points) to 8.9 min (64 atoms, 15 k-points, bands at 17 k-points) on 16 vCPUs (AMD EPYC), summing to 24 min.", "r²SCAN single point with band energies (8 atoms, 75 k-points, bands at 1 k-point): 8 s on 4 vCPUs (Intel Xeon).", "HSE06 single point with band energies (8 atoms, 75 k-points, bands at 4 k-points): 95 s on 16 vCPUs (Intel Xeon).", "HSE06 single point, 3 runs (cell with vacuum): from 6.4 min (24 atoms, 4 k-points) to 62 min (48 atoms, 6 k-points) on 16 vCPUs, summing to 1.8 h.", "Together these used 65 vCPU-hours.", "These runs were for 6 cuts of its faces together."]}}